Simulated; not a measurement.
{"formula": "WMoTe2Se2", "space_group": "P-6m2", "property": "infrared spectrum", "method": {"name": "r²SCAN+rVV10, from the harmonic vibrations at Γ and the Born charges, with the response to a field in r²SCAN", "program": "dft", "known_error": "In our tests of r²SCAN on 200 measured infrared and Raman lines of 41 crystals, half of the frequencies were within 1.6% and nine in ten within 7%, soft ones worst, but no intensity was compared with a measurement."}, "notes": ["By symmetry, the optical modes are 2A1′ + 2E″, seen in Raman spectra alone; 3A2″, seen in infrared spectra alone; and 3E′, seen in both Raman and infrared spectra.", "Only a few kinds of bond are examined in naming a mode's motion, so it may also stretch others.", "The lines are at their harmonic, transverse frequencies. Stability away from Γ wasn't calculated. Intensities are areas, averaged over directions and for a mole of the formula as it's written. A relative one has the largest as 100, and is null where symmetry forbids the line. Brackets give the direction of the field that is absorbed. Only the main shares of the kinetic energy are given.", "The values leave out spin–orbit coupling.", "The remaining notes are on the crystal's structure and ground state.", "Without spin–orbit coupling, a narrow gap in r²SCAN+rVV10 of a compound of Sb, Te, Hg or Tl can be too wide as well as too narrow.", "With spin–orbit coupling a gap in r²SCAN+rVV10 is usually too narrow, so it needn't be nearer the real one than the gap without."], "values": {"infrared_active_lines": 6, "strongest_line_cm-1": 242, "its_intensity_km_per_mol": 295, "total_intensity_km_per_mol": 335, "highest_polar_longitudinal_frequency_cm-1": 297, "lines": [{"frequency_cm-1": 22, "symmetry": "E′ (⊥ c)", "relative_intensity": 0, "raman_active": true, "kinetic_energy": "Te 36%, W 27%, Se 23%"}, {"frequency_cm-1": 37, "symmetry": "A2″ (∥ c)", "relative_intensity": 0, "raman_active": false, "kinetic_energy": "Te 36%, W 28%, Se 23%"}, {"frequency_cm-1": 121, "symmetry": "E″", "relative_intensity": null, "raman_active": true, "kinetic_energy": "Te 100%"}, {"frequency_cm-1": 169, "symmetry": "E″", "relative_intensity": null, "raman_active": true, "kinetic_energy": "Se 100%", "motion": "stretches W–Se"}, {"frequency_cm-1": 177, "symmetry": "A1′", "relative_intensity": null, "raman_active": true, "kinetic_energy": "Te 100%", "motion": "stretches Mo–Te"}, {"frequency_cm-1": 237, "symmetry": "E′ (⊥ c)", "relative_intensity": 6, "raman_active": true, "kinetic_energy": "Se 54%, W 46%", "motion": "stretches W–Se"}, {"frequency_cm-1": 242, "symmetry": "E′ (⊥ c)", "relative_intensity": 100, "raman_active": true, "kinetic_energy": "Mo 73%, Te 27%", "motion": "stretches Mo–Te"}, {"frequency_cm-1": 249, "symmetry": "A1′", "relative_intensity": null, "raman_active": true, "kinetic_energy": "Se 100%", "motion": "stretches W–Se"}, {"frequency_cm-1": 295, "symmetry": "A2″ (∥ c)", "relative_intensity": 7, "raman_active": false, "kinetic_energy": "Mo 46%, Se 20%, Te 17%", "motion": "stretches Mo–Te"}, {"frequency_cm-1": 297, "symmetry": "A2″ (∥ c)", "relative_intensity": 0, "raman_active": false, "kinetic_energy": "Se 34%, W 29%, Mo 26%", "motion": "stretches W–Se and Mo–Te"}]}, "structure": {"cell": {"a": 3.412, "c": 13.708}, "sites": [["W", "1a", 0, 0, 0], ["Mo", "1d", "1/3", "2/3", 0.5], ["Te", "2g", 0, 0, 0.3655], ["Se", "2h", "1/3", "2/3", 0.1187]], "relaxed_in": "r²SCAN+rVV10", "starting_structure": "a calculated one from the Alexandria database"}, "ground_state": {"method": "r²SCAN+rVV10", "program": "dft", "energy_above_hull_meV_per_atom": 35, "magnetic_order": "none"}, "notes_on_the_results": {"notes": ["The Born charges, as means over directions and each element's atoms, are −0.93 for W, −2.48 for Mo, 1.23 for Te and 0.47 for Se. A line's dipole needn't follow from the mean Born charges, since their principal values run from −3.23 to −0.97 for Mo and from 0.48 to 1.61 for Te."]}, "run_times": {"this_property": ["r²SCAN+rVV10 finite-difference Γ-point phonons with their ground state (6 atoms, 363 k-points): 56 s on 16 vCPUs (Intel Xeon).", "r²SCAN DFPT permittivity and Born charges with their ground state (6 atoms, 363 k-points, further k-points of its own for the field's response): 20 s on 16 vCPUs (AMD EPYC).", "Together these used 20 vCPU-minutes."]}}